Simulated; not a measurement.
{"formula": "CaHfZn17", "space_group": "R3m", "property": "Bader charges", "method": {"name": "r²SCAN, with Bader's analysis of the density", "program": "our DFT code", "known_error": "In our tests on over 100 crystals, our DFT code's and VASP's mean charges of an element differed by 0.01 e in the median, and by about 0.3 e at most, in perchlorates, where our DFT code's match a calculation with all the electrons."}, "notes": ["Sites are numbered by element in the order of the structure's list, and are given only where an element's atoms differ by 0.05 e or more.", "A Bader charge is not an oxidation state: in a salt it's usually smaller, and in an alloy it also counts how the atoms share the space.", "Our own script averages the atoms' charges, and gives any maximum of the density on a bond between two like atoms of a non-metal or metalloid to those atoms.", "Electrons between the atoms, as in an electride, count as an atom's unless the density has a maximum there.", "The values leave out spin–orbit coupling."], "values": {"mean_charges_e": {"Ca": 1.34, "Hf": 1.46, "Zn": -0.16}, "charges_of_unlike_sites_e": {"Zn1": -0.17, "Zn2": -0.07, "Zn3": -0.16, "Zn4": -0.13, "Zn5": -0.22, "Zn6": -0.17}, "mean_basin_volumes_Å3": {"Ca": 13.5, "Hf": 17.3, "Zn": 15.1}}, "structure": {"cell": {"a": 8.781, "c": 12.913}, "sites": [["Ca", "3a", 0, 0, 0.0001], ["Hf", "3a", 0, 0, 0.3326], ["Zn", "3a", 0, 0, 0.5596], ["Zn", "3a", 0, 0, 0.7597], ["Zn", "9b", 0.167, 0.833, 0.1485], ["Zn", "9b", 0.1695, 0.8305, 0.4983], ["Zn", "9b", 0.1768, 0.8232, 0.8442], ["Zn", "18c", 0.035, 0.3655, 0.3307]], "relaxed_in": "r²SCAN", "starting_structure": "a calculated one from the Alexandria database"}, "ground_state": {"method": "r²SCAN", "program": "our DFT code", "energy_above_hull_meV_per_atom": 32, "magnetic_order": "none"}, "run_times": {"this_property": ["Our DFT code, r²SCAN single point with Bader charges (19 atoms, 400 k-points): 46 s on 16 vCPUs (Intel Xeon)."]}}